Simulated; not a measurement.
{"subject": "A step of wet etching: the In–O bond of [In(OH)₃–OSi(OH)₃]⁻, attacked in water by water, with 3 further water molecules", "context": "The cluster is a free molecule that stands for one site of a silicate of In, with no lattice to hold it. A metal starts with at most four neighbours here, fewer than it has in many solids, and so may react far more easily than its film. Its levels include its uptake of water, which is taken to be fast, so they aren't like for like with a nonmetal's. It can take up only the case's own few waters, which it shares with any second metal, so it may still have too few. The etchant is met in rinses and every aqueous bath. Clusters and etchants are crossed systematically, so this needn't be a workable etch, and one step's rate isn't a film's etch rate.", "cluster_smiles": "O[Si](O)(O)[O:2][In-:1]([OH])([OH])[OH]", "etchant_smiles": "[OH2:3]", "numbered_atoms": "1 is the centre, 2 leaves it, and 3 or an atom like it attacks. Protons on N, O, S and halogens are free to move, so the names are of the starting forms.", "total_charge": -1, "method": {"search": "A learned potential (OrbMol-v2), with a correction for the solvent that we fitted to DFT, searched at random for the complexes, intermediates and saddles, with protons passing directly or by way of the other molecules. It kept only paths on which the named etchant breaks the named bond, though a water may bind the centre too, and which leave the cluster's other bonds whole. So an attack by another of the molecules, on another bond or on a capping group may be faster. It also left out structures with a further bridge to a metal, which can be much lower. Most of that search ran on a quicker network that we taught to copy the potential, which then refined the lowest. A second search tried more of the waters on each metal, and other ways of sharing them and their protons, at the minima and saddles of the likelier paths, and a third did so again at those that then seemed to decide the barrier. DFT converged those that seemed clearly lower, and ωB97M-V chose among them. B3LYP-D4 binds each of a metal's ligands about 10 kJ/mol more weakly than ωB97M-V. That, and its liking for H₃O⁺, were then allowed for in choosing those forms, the paths and the side wells. All structures are closed shells, so no path by way of radicals, or of the solid's own electrons and holes, was searched.", "structures_and_vibrations": "B3LYP-D4 in PySCF, in a C-PCM continuum of water with SMD's radii (but at least 2 Å for metals), then converged the lowest candidates, followed each saddle downhill to both its ends by relaxations in short steps, and gave the vibrations, by differences of its forces. Its basis is def2-SVP on H to F, and def2-TZVP on heavier atoms without the main groups' f functions, with diffuse functions on N, chalcogens and halogens. Every structure, vibration and energy here is from DFT or beyond. ", "energies": "Final energies are single points by PySCF, in the def2-TZVPD basis with density fitting, in SMD's continuum of water at 25 °C, with SMD18's radii for Br and I and at least 2 Å for each metal. Elements past Kr have def2's scalar-relativistic core potentials, and there is no other relativity, no spin–orbit coupling and no counterpoise correction. The second continuum is C-PCM, with 1.2 times the van der Waals radii (1.32 Å for H, and at least 2.4 Å for metals) and no surface tensions. The values in a vacuum are on the same structures. There most ions with two or more negative charges don't bind their last electrons, which only the basis holds in. CCSD(T) is a composite estimate of its basis limit in a vacuum, with ωB97M-V's solvation energy added: Hartree–Fock in quadruple zeta, MP2's correlation extrapolated from triple and quadruple zeta (both by PySCF), and Psi4's DLPNO-CCSD(T) less its local MP2 in triple zeta, with its normal cut-offs, but for a tight one on pairs and looser ones on triples. The bases are jun-cc-pV(n+d)Z for H, B to F and Al to Cl, cc-pwCVnZ for the d block, and aug-cc-pwCVnZ less its highest diffuse shell for the heavier p block, with core potentials from Cu on. The d block's outer cores and the heavier p block's d shells are correlated, and other cores are frozen. On 14 small reactions of ours, the local approximation was 0.014 eV (0.6% of their mean size) from canonical CCSD(T) on average, and at most 0.04 eV (3%), and bound every complex a little too weakly. ωB97M-V was repeated in def2-QZVPPD, as a check of the basis. Psi4 repeated ωB97M-V as a second code, with PCMSolver's IEF-PCM on the same spheres, in the median of five tilings. It began from PySCF's orbitals in a small basis, and took from PySCF SMD's surface tensions and any core potentials' integrals.", "charges_and_bond_orders": "Charges, Wiberg's bond orders (both in intrinsic atomic orbitals) and frontier levels are ωB97M-V's in SMD. Atoms are numbered by their lines in that point's own structure, and angles are in degrees.", "free_energies": "A free energy adds to each method's energy the zero-point and thermal terms of a rigid rotor and harmonic oscillator, with Grimme's free-rotor entropy for soft modes, at 1 mol/L. Each state is the lowest arrangement that was found for it, with no symmetry number or entropy of conformers, so values are for one bond. Changes of conformer and of hydrogen bonds, the moves of protons away from an intermediate's centre or within the reactants' and products' complexes, and a metal's uptake of water are all taken to be fast.", "barriers_and_rates": "The barrier is the largest rise in free energy along the path, from the separate reactants, their complex, or any intermediate that is reached before that rise's top. B3LYP-D4, with estimated thermal terms, judges which minima off the path are so reached. But where such a minimum seemed deep enough to raise the barrier, and its way in lay within about 30 kJ/mol of that top, ωB97M-V at 25 °C settles it for all methods. Every method's barrier is along the path that is lowest by ωB97M-V, which needn't be its own lowest. Rates are Eyring's, with no tunnelling or recrossing. The continuum is that of pure water at 25 °C at every temperature, which is a rough stand-in for a hot or concentrated bath, and its own entropy is counted in the energy. Bringing molecules together costs a gas's entropy here, so a barrier from the separate reactants probably grows too fast with temperature, by roughly 15 kJ/mol in 100 K, and these rates give no reliable activation energy."}, "known_errors": "These calculations missed their check against measurements, in every method. On 31 measured rates of molecules in water, ωB97M-V's barriers are 13 kJ/mol (17%) off on average, which is over a hundredfold in rate. It orders 49 of 53 clearly different pairs of molecules' rates rightly, but its differences are about as far off as the measured ones are large. Against 19 etch rates of Si, Ge and their compounds, each taken as one site's barrier, it's 27 kJ/mol (30%) off, and orders only 16 of 21 clear pairs rightly, so it doesn't predict selectivities. Its 22 activation energies are 30 kJ/mol (51%) too low on average. No molecule tested an oxidation, fluoride's attack on Si, or any bond of Si or Ge but Si–O, and nothing tested HfO₂, ZrO₂, a low-k film or any III–V compound but AlN. For metals, ωB97M-V's barriers are 15 kJ/mol (29%) too low on average for eight exchanges on dissolved Al and Ga. Against nine etch rates of metals' oxides they are 44 (54%) too low, and order only 8 of 14 clear pairs rightly. In our own tests, three new searches in place of the one, with an earlier and less thorough way of following them up, moved 102 barriers by 4 kJ/mol (6%) on average, 13 of them by over 10, and by at most 26. Converging and vibrating the structures again in a triple-zeta basis on every atom moved 21 smaller cases' barriers by 1.2 kJ/mol (1.4%) on average, and by at most 4. The forces leave out the grid's response. Adding it, on a finer grid, moved 34 structures' free energies by 0.3 kJ/mol on average (0.4% of a typical barrier), and by at most 3.", "separate_reactants": {"about": "The zero of every level is the cluster alone at 1 mol/L, and the etchant together with its waters at 13.8 mol/L, which is pure water's 55.3 shared among such clusters, each in the continuum. Its metal has taken up no more water there, so the other levels include any that it then binds.", "cluster": {"centre": "In6", "centre's_charge": 1.62, "centre's_neighbours": [{"atoms": "In6–O5", "group": "O(Si), which leaves", "length_ang": 2.09, "bond_order": 0.47, "charge": -1.09, "hydrogen_bonds_accepted": 0}, {"atoms": "In6–O7", "group": "OH", "length_ang": 2.064, "bond_order": 0.58, "charge": -1.01, "hydrogen_bonds_accepted": 0, "angle_from_the_leaving_atom": 111}, {"atoms": "In6–O8", "group": "OH", "length_ang": 2.096, "bond_order": 0.5, "charge": -0.96, "hydrogen_bonds_accepted": 1, "angle_from_the_leaving_atom": 98}, {"atoms": "In6–O9", "group": "OH", "length_ang": 2.063, "bond_order": 0.58, "charge": -1.01, "hydrogen_bonds_accepted": 0, "angle_from_the_leaving_atom": 105}], "highest_filled_eV": -10.406, "lowest_empty_eV": 0.214}, "etchant_with_its_waters": {"molecules": "4 H₂O", "highest_filled_eV": -11.552}}, "mechanism": "hydrolysis, in which the metal's uptake of water isn't counted as a step of its own", "lowest_path_found": [{"point": "the reactants' complex", "molecules": "InSiH₈O₈⁻ + 3 H₂O", "free_energy_at_25_C_kJ_per_mol": {"ωB97M-V": -1.5, "PBE0-D3(BJ)": -1.4, "r²SCAN-D4": -14.6, "LC-ωPBE-D3(BJ)": 4.1, "ωB97M-V in C-PCM": -11.5}, "energy_without_thermal_terms_by_ωB97M-V_kJ_per_mol": -73.2, "centre": "In6", "centre's_charge": 1.57, "centre's_neighbours": [{"atoms": "In6–O5", "group": "O(Si), which leaves", "length_ang": 2.129, "bond_order": 0.42, "charge": -1.07, "hydrogen_bonds_accepted": 1}, {"atoms": "In6–O7", "group": "OH", "length_ang": 2.148, "bond_order": 0.45, "charge": -0.96, "hydrogen_bonds_accepted": 1, "angle_from_the_leaving_atom": 94}, {"atoms": "In6–O8", "group": "OH", "length_ang": 2.091, "bond_order": 0.53, "charge": -0.94, "hydrogen_bonds_accepted": 1, "angle_from_the_leaving_atom": 119}, {"atoms": "In6–O9", "group": "OH", "length_ang": 2.099, "bond_order": 0.5, "charge": -0.95, "hydrogen_bonds_accepted": 1, "angle_from_the_leaving_atom": 107}, {"atoms": "In6–O13", "group": "OH₂", "length_ang": 2.328, "bond_order": 0.26, "charge": -0.76, "hydrogen_bonds_accepted": 0, "angle_from_the_leaving_atom": 88}]}, {"point": "saddle 1", "what": "Between the two ends of its descents, In6–O5 breaks.", "unstable_mode_per_cm": "54i", "that_mode_mostly_changes": ["O5–In6"], "free_energy_at_25_C_kJ_per_mol": {"ωB97M-V": 21.9, "PBE0-D3(BJ)": 16.9, "r²SCAN-D4": 9.3, "LC-ωPBE-D3(BJ)": 24.0, "ωB97M-V in C-PCM": 10.4}, "energy_without_thermal_terms_by_ωB97M-V_kJ_per_mol": -43.1, "centre": "In6", "centre's_charge": 1.58, "centre's_neighbours": [{"atoms": "In6–O5", "group": "OH(Si), which leaves", "length_ang": 3.097, "bond_order": 0.06, "charge": -0.93, "hydrogen_bonds_accepted": 0}, {"atoms": "In6–O7", "group": "OH", "length_ang": 2.1, "bond_order": 0.48, "charge": -0.9, "hydrogen_bonds_accepted": 2, "angle_from_the_leaving_atom": 76}, {"atoms": "In6–O8", "group": "OH", "length_ang": 2.07, "bond_order": 0.55, "charge": -0.95, "hydrogen_bonds_accepted": 1, "angle_from_the_leaving_atom": 73}, {"atoms": "In6–O9", "group": "OH", "length_ang": 2.095, "bond_order": 0.52, "charge": -0.96, "hydrogen_bonds_accepted": 1, "angle_from_the_leaving_atom": 175}, {"atoms": "In6–O13", "group": "OH", "length_ang": 2.085, "bond_order": 0.52, "charge": -0.94, "hydrogen_bonds_accepted": 1, "angle_from_the_leaving_atom": 72}]}, {"point": "the products' complex", "molecules": "SiH₄O₄ + InH₄O₄⁻ + 3 H₂O", "free_energy_at_25_C_kJ_per_mol": {"ωB97M-V": 10.0, "PBE0-D3(BJ)": 1.4, "r²SCAN-D4": -2.2, "LC-ωPBE-D3(BJ)": 9.2, "ωB97M-V in C-PCM": 7.3}, "energy_without_thermal_terms_by_ωB97M-V_kJ_per_mol": -51.2, "centre": "In6", "centre's_charge": 1.62, "centre's_neighbours": [{"atoms": "In6–O5", "group": "OH(Si), which leaves", "length_ang": 4.32, "bond_order": 0, "charge": -0.93, "hydrogen_bonds_accepted": 1}, {"atoms": "In6–O7", "group": "OH", "length_ang": 2.097, "bond_order": 0.48, "charge": -0.89, "hydrogen_bonds_accepted": 2}, {"atoms": "In6–O8", "group": "OH", "length_ang": 2.083, "bond_order": 0.5, "charge": -0.91, "hydrogen_bonds_accepted": 2}, {"atoms": "In6–O9", "group": "OH", "length_ang": 2.061, "bond_order": 0.61, "charge": -0.99, "hydrogen_bonds_accepted": 0}, {"atoms": "In6–O13", "group": "OH", "length_ang": 2.083, "bond_order": 0.52, "charge": -0.94, "hydrogen_bonds_accepted": 1}]}], "barrier": {"at_25_C_kJ_per_mol": {"ωB97M-V": 23.3, "PBE0-D3(BJ)": 18.4, "r²SCAN-D4": 23.9, "LC-ωPBE-D3(BJ)": 24.0, "ωB97M-V in C-PCM": 21.9}, "range_over_the_methods_kJ_per_mol": 5.6, "that_range_as_percent_of_ωB97M-V's_barrier": 24, "by_ωB97M-V_it_runs": "from the reactants' complex to saddle 1", "its_parts_by_ωB97M-V_kJ_per_mol": {"energy_in_a_vacuum": 34.8, "the_continuum": -4.7, "zero_point_energy": -5.8, "thermal_enthalpy": -0.2, "minus_T_times_entropy": -0.8}, "the_same_rise_by_the_structures'_B3LYP-D4_kJ_per_mol": 19.4, "the_same_rise_in_repeats_kJ_per_mol": {"ωB97M-V/def2-QZVPPD": 23.3, "ωB97M-V by Psi4": 23.6}}, "rates": [{"celsius": 25, "barrier_by_ωB97M-V_kJ_per_mol": 23.3, "log10_of_the_rate_per_second_in_pure_water": {"ωB97M-V": 8.7, "PBE0-D3(BJ)": 9.6, "r²SCAN-D4": 8.6, "LC-ωPBE-D3(BJ)": 8.6, "ωB97M-V in C-PCM": 9.0}}, {"celsius": 80, "barrier_by_ωB97M-V_kJ_per_mol": 32.9, "log10_of_the_rate_per_second_in_pure_water": {"ωB97M-V": 8.0, "PBE0-D3(BJ)": 8.7, "r²SCAN-D4": 9.3, "LC-ωPBE-D3(BJ)": 7.7, "ωB97M-V in C-PCM": 9.6}}, {"celsius": 160, "barrier_by_ωB97M-V_kJ_per_mol": 49.1, "log10_of_the_rate_per_second_in_pure_water": {"ωB97M-V": 7.0, "PBE0-D3(BJ)": 7.6, "r²SCAN-D4": 8.6, "LC-ωPBE-D3(BJ)": 6.8, "ωB97M-V in C-PCM": 8.4}}], "net_reaction": {"about": "That bond's reaction with the neutral reagent, between separate molecules in the continuum with no explicit water, each at 1 mol/L but for water, which is pure. Against eight measured equilibria, ωB97M-V's net reactions are 28 kJ/mol (109%) too favourable for the four in which HF replaces a borate's OH, and 6 (47%) off on average for the rest.", "smiles": "O + O[Si](O)(O)[O][In-]([OH])([OH])[OH] >> O[Si](O)(O)O + [OH][In-]([OH])([OH])[OH]", "free_energy_at_25_C_kJ_per_mol": {"ωB97M-V": 21.0, "PBE0-D3(BJ)": 22.9, "r²SCAN-D4": 22.9, "LC-ωPBE-D3(BJ)": 22.3, "CCSD(T)": 22.1, "ωB97M-V in C-PCM": 25.7}, "energy_without_thermal_terms_by_ωB97M-V_kJ_per_mol": 49.2}, "starts_in_the_search": 12089, "series": ["[M(OH)₃–OSi(OH)₃]⁻, in which what changes is the element M", "[In(OH)₃–OSi(OH)₃]⁻ with each etchant"], "structures_ang": {"the separate cluster": ["O 1.597 2.347 1.459", "Si 1.015 1.554 0.130", "O -0.502 2.087 -0.221", "O 2.081 2.113 -1.004", "O 1.033 -0.043 0.291", "In -0.517 -1.424 0.043", "O -0.209 -2.607 -1.619", "O -2.069 -0.060 -0.303", "O -0.639 -2.397 1.858", "H 1.148 2.174 2.299", "H -1.187 1.357 -0.302", "H 1.945 1.813 -1.915", "H 0.020 -3.505 -1.333", "H -2.497 -0.241 -1.154", "H -1.220 -3.168 1.772"], "the reactants' complex": ["O 1.256 0.575 3.508", "Si 0.542 -0.346 2.335", "O -0.917 -0.740 2.972", "O 1.511 -1.670 2.150", "O 0.370 0.418 0.922", "In -1.187 0.102 -0.495", "O -2.591 -0.612 0.966", "O -2.297 1.745 -1.158", "O -0.857 -1.779 -1.367", "O 2.514 0.120 -0.724", "O -0.471 3.436 -2.040", "O 1.522 -2.509 -0.465", "O 0.294 0.799 -2.150", "H 2.212 0.709 3.440", "H -1.658 -0.709 2.282", "H 1.536 -2.055 1.239", "H -3.291 0.046 1.093", "H -2.976 1.961 -0.502", "H -1.518 -2.399 -1.027", "H 2.433 -0.855 -0.787", "H 1.843 0.328 -0.023", "H -0.763 3.828 -2.876", "H -1.263 2.932 -1.690", "H 1.723 -3.417 -0.734", "H 0.607 -2.298 -0.833", "H 0.220 1.782 -2.224", "H 1.205 0.607 -1.811"], "saddle 1": ["O -0.789 -2.268 -0.852", "Si -0.750 -2.502 0.764", "O -0.613 -4.132 0.914", "O -2.092 -2.004 1.554", "O 0.470 -1.646 1.439", "In -0.208 1.283 0.697", "O -0.249 0.281 -1.147", "O 1.687 1.295 1.531", "O -0.759 3.203 0.063", "O 2.834 -0.891 0.457", "O -1.739 2.505 -2.347", "O 2.107 -0.407 -2.181", "O -1.690 0.565 1.977", "H -0.634 -1.304 -1.093", "H -0.689 -4.515 1.800", "H -2.054 -1.020 1.766", "H -0.778 0.844 -1.747", "H 2.097 2.160 1.377", "H 1.358 -1.531 1.003", "H 2.698 -0.768 -0.511", "H 2.544 -0.021 0.847", "H -1.416 2.878 -1.479", "H -1.239 2.980 -3.027", "H -1.387 3.597 0.687", "H 1.222 -0.085 -1.843", "H 2.548 0.381 -2.530", "H -2.478 1.123 1.881"], "the products' complex": ["O -0.828 -1.836 -1.233", "Si -0.850 -2.279 0.340", "O -1.178 -3.886 0.443", "O -2.061 -1.586 1.177", "O 0.605 -1.968 1.034", "In -0.762 1.983 -0.052", "O -0.677 0.753 -1.748", "O 1.080 1.798 0.905", "O -1.334 3.916 -0.478", "O 2.352 -0.345 -0.109", "O 0.703 0.093 3.033", "O 1.728 0.172 -2.775", "O -2.187 1.026 1.127", "H -0.788 -0.854 -1.445", "H -0.493 -4.506 0.153", "H -2.111 -0.575 1.174", "H -1.350 1.022 -2.392", "H 1.543 2.648 0.955", "H 1.274 -1.413 0.532", "H 2.225 -0.258 -1.082", "H 1.961 0.493 0.258", "H 0.855 0.790 2.351", "H 0.605 -0.716 2.493", "H -0.599 4.380 -0.909", "H 1.608 -0.621 -3.319", "H 0.810 0.416 -2.471", "H -2.130 1.352 2.038"]}, "run_times": ["search by a learned potential (OrbMol-v2) plus a model of solvation (27 atoms): 530 s on 32 vCPUs (AMD EPYC).", "convergence of saddles, with the descents to their ends, by B3LYP-D4 in C-PCM water, in PySCF, 2 runs (27 atoms): 541 to 709 s each on 16 vCPUs (AMD EPYC).", "relaxation of the lowest candidates by B3LYP-D4 in C-PCM water, in PySCF, 4 runs (27 atoms): 105 to 724 s each on 16 vCPUs (AMD EPYC, Intel Xeon).", "search by a learned potential (OrbMol-v2) plus a model of solvation, 5 runs (12 to 27 atoms): 142 to 778 s each on 16 vCPUs (AMD EPYC, Intel Xeon).", "vibrations by B3LYP-D4 in C-PCM water, in PySCF, 3 runs (27 atoms): 507 to 553 s each on 32 vCPUs (AMD EPYC).", "def2-TZVPD single points in PySCF, in four functionals in SMD water, and in ωB97M-V also in C-PCM and a vacuum, 6 runs (27 atoms): 703 to 922 s each on 8 vCPUs (AMD EPYC, Intel Xeon).", "relaxation of the lowest candidates by B3LYP-D4 in C-PCM water, in PySCF (15 atoms): 249 s on 8 vCPUs (AMD EPYC).", "vibrations by B3LYP-D4 in C-PCM water, in PySCF (15 atoms): 254 s on 16 vCPUs (AMD EPYC).", "relaxation of the lowest candidates by B3LYP-D4 in C-PCM water, in PySCF, 4 runs (3 to 12 atoms): 17 to 133 s each on 4 vCPUs (AMD EPYC).", "vibrations by B3LYP-D4 in C-PCM water, in PySCF, 4 runs (3 to 12 atoms): 7 to 235 s each on 4 vCPUs (AMD EPYC, Intel Xeon).", "search by a learned potential (OrbMol-v2) plus a model of solvation, 3 runs (3 to 9 atoms): 10 to 208 s each on 4 vCPUs (AMD EPYC, Intel Xeon).", "ωB97M-V/def2-QZVPPD single point in SMD water, in PySCF, 3 runs (27 atoms): 349 to 406 s each on 16 vCPUs (AMD EPYC, Intel Xeon).", "def2-TZVPD single points in PySCF, in four functionals in SMD water, and in ωB97M-V also in C-PCM and a vacuum, 5 runs (3 to 15 atoms): 18 to 323 s each on 4 vCPUs (AMD EPYC, Intel Xeon).", "ωB97M-V/def2-QZVPPD single point in SMD water, in PySCF (15 atoms): 143 s on 8 vCPUs (Intel Xeon).", "ωB97M-V/def2-QZVPPD single point in SMD water, in PySCF (12 atoms): 51 s on 4 vCPUs (Intel Xeon)."]}